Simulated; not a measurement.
{"formula": "RbTl2Br3", "space_group": "Immm", "property": "orbital make-up of the electronic states", "method": {"name": "r²SCAN+rVV10, with Löwdin's projections of the states", "program": "our DFT code", "known_error": "In our tests on 61 crystals, our DFT code and VASP agreed within 0.05 eV on a centre and 1 point on a share nine times in ten, but another choice of orbitals often changes a share by 10 to 60% of itself, and typically moves a centre by 0.1 eV, or by 0.3 for an early metal's d and 0.7 for a metal's p."}, "notes": ["Our DFT code projects the states on free atoms' orbitals, made orthogonal by Löwdin's method, and our own script averages over energy, so counts and shares are approximate.", "A shell's centre is the mean energy of the middle 80% of its filled states, over all its element's atoms, and its marks are the means around their 10% and 90% points. Its count includes its share of the bonds, so a formally empty shell has one too.", "Energies are from the valence-band top, and states are counted down to −17 eV. A shell may have gaps between its marks, so its centre is a mean and needn't be a level. Weight in a distant band can pull a mark far out, and the centre too.", "The shares of the highest filled and the lowest empty state are means over any states that are degenerate with them. Those within 0.3 eV can differ, since a flatter band nearby can outweigh that state.", "The rest of the states lies in shells that aren't named, such as most elements' outer s, or in no orbital, as between the atoms. Most metals' empty p shells aren't projected on, so their neighbours' counts and shares take in part of that weight.", "These states are calculated without spin–orbit coupling, which would split Br 4p, Rb 4p and Tl 6p.", "The remaining notes are on the crystal's structure and ground state.", "Without spin–orbit coupling, the gap in r²SCAN+rVV10 of a halide of Tl or Pb is typically about 10% too narrow.", "With spin–orbit coupling a gap in r²SCAN+rVV10 is usually too narrow, so it needn't be nearer the real one than the gap without."], "structure": {"cell": {"a": 4.723, "b": 6.674, "c": 14.18}, "sites": [["Rb", "2a", 0, 0, 0], ["Tl", "4i", 0, 0, 0.3341], ["Br", "2d", 0.5, 0, 0.5], ["Br", "4j", 0.5, 0, 0.1713]], "relaxed_in": "r²SCAN+rVV10", "starting_structure": "a calculated one from the Alexandria database"}, "values": {"filled_shells": {"Rb 4p": {"electrons_per_atom": 6.0, "centre_eV": -9.78, "lower_mark_eV": -9.8, "upper_mark_eV": -9.7}, "Tl 6s": {"electrons_per_atom": 2.0, "centre_eV": -3.65, "lower_mark_eV": -4.7, "upper_mark_eV": -0.4}, "Tl 6p": {"electrons_per_atom": 0.8, "centre_eV": null, "lower_mark_eV": null, "upper_mark_eV": -1.4}, "Br 4p": {"electrons_per_atom": 5.5, "centre_eV": -1.65, "lower_mark_eV": -3.0, "upper_mark_eV": -0.7}}, "shares_within_0.3_eV_of_the_valence_band_top_percent": {"Br 4p": 66, "Tl 6s": 31, "Tl 6p": 2, "the rest": 1}, "shares_within_0.3_eV_of_the_conduction_band_bottom_percent": {"Tl 6p": 80, "Br 4p": 4, "the rest": 15}, "shares_of_the_highest_filled_state_percent": {"Br 4p": 65, "Tl 6s": 33, "the rest": 1}, "shares_of_the_lowest_empty_state_percent": {"Tl 6p": 78, "Br 4p": 4, "the rest": 18}}, "ground_state": {"method": "r²SCAN+rVV10", "program": "our DFT code", "energy_above_hull_meV_per_atom": 25, "magnetic_order": "none"}, "notes_on_the_results": {"notes": ["Part of Tl 6p lies far down, among the s bands, which pull its lower mark down to −13.9 eV, and can pull its centre too, which comes out at −3.75 eV, so neither is given as a value.", "The highest energy at which Rb 4p holds most of the states is −9.67 eV, and the next band begins 4.80 eV above that."]}, "run_times": {"this_property": ["Our DFT code, r²SCAN+rVV10 single point with density of states (6 atoms, 6×6×6 k-mesh, 13×13×13 k-mesh for the density of states): 35 s on 16 vCPUs (Intel Xeon)."]}}